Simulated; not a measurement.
{"formula": "MnSc2NpO8", "space_group": "Cmmm", "property": "relaxed structure and formation energy", "method": {"name": "r²SCAN+U (U = 1.7 eV on Mn and 1 eV on Np)", "program": "dft", "known_error": "On 18 oxides and halides of Np and Pu in our tests, each left out of the fit of its elements' energies, it missed measured formation enthalpies by 0.04 eV per atom on average, but, partly against estimated enthalpies, it put some halides 0.05 to 0.27 too low."}, "notes": ["A learned potential took the relaxation's first steps, and DFT finished it. No distortion of lower symmetry was looked for, except any that an order of spins or orbitals brings, so the crystal may be unstable against one.", "The values with spin–orbit coupling rest on a further run, with no atom moved and the spins started along c. All the others leave it out.", "The hull is built from a list of measured and predicted phases of these elements, in the same method. Most of those were relaxed by a learned potential and then loosely by DFT, which in a few left the potential's cell as it was.", "The energies of the metals with a U, and of O₂, F₂ and Cl₂, each have a shift that is fitted to measured formation enthalpies.", "A label such as O1 counts that element's sites, in the structure's order.", "Our list of phases has no other structure of this formula, so none was compared.", "The moments on neptunium are the spins alone, without the orbital moment, which opposes the spin and is usually as large or larger. The real moments on neptunium, and their order, may be quite different, or they may vanish.", "Neptunium has no stable isotope, so this crystal is radioactive.", "Its gap is called direct or indirect in the zone of the magnetic cell, which is twice as large as the crystal's primitive cell and folds its bands.", "The formation energy isn't corrected for spin–orbit coupling.", "In our tests on oxides, the gap in r²SCAN with a U missed measured ones by 0.5 eV on average, and was about as often too wide as too narrow.", "r²SCAN+U can choose the wrong magnetic order, or give one to a crystal that really has none."], "caution": "Some of these results are doubtful; see the notes after them.", "structure": {"cell": {"a": 6.588, "b": 6.821, "c": 6.316}, "sites": [["Mn", "2a", 0, 0, 0], ["Sc", "4l", 0, 0.5, 0.2321], ["Np", "2d", 0, 0, 0.5], ["O", "4g", 0.2873, 0, 0], ["O", "4h", 0.3037, 0, 0.5], ["O", "8n", 0, 0.1853, 0.2342]], "relaxed_in": "r²SCAN+U (U = 1.7 eV on Mn and 1 eV on Np)", "before_relaxation": {"source": "a calculated one from the Alexandria database", "space_group": "Cmmm", "cell": {"a": 6.631, "b": 6.96, "c": 6.495}, "sites": [["Mn", "2a", 0, 0, 0], ["Sc", "4l", 0, 0.5, 0.2345], ["Np", "2d", 0, 0, 0.5], ["O", "4g", 0.2919, 0, 0], ["O", "4h", 0.3021, 0, 0.5], ["O", "8n", 0, 0.1909, 0.2619]]}}, "values": {"formation_energy_eV_per_atom": -3.022, "energy_above_hull_meV_per_atom": 60, "band_gap_eV": 1.61, "gap_is_direct": false, "least_direct_gap_eV": 1.78, "density_g_per_cm3": 5.97, "volume_Å3_per_atom": 11.83, "magnetic_order": "antiferromagnetic", "kind_of_order_is_decided_in_this_method": true, "net_moment_μB_per_formula_unit": 0.0, "band_gap_with_spin_orbit_eV": 1.6, "dimensions_of_bonding": 3, "is_polar": false, "nearest_neighbours_Å": {"Mn–O": 1.89, "Np–O": 2.0, "Sc–O": 2.03}, "neighbours": {"Mn": "6 O (2 at 1.89 and 4 at 1.95 Å) [MnO₆ octahedron, angles 81 to 99°]", "Sc": "6 O (2 at 2.03, 2 at 2.13 and 2 at 2.15 Å) [ScO₆ octahedron, angles 75 to 99°]", "Np": "6 O (2 at 2.00 and 4 at 2.10 Å) [NpO₆ octahedron, angles 74 to 106°]", "O1": "1 Mn at 1.89 Å and 2 Sc at 2.03 Å", "O2": "1 Np at 2.00 Å and 2 Sc at 2.13 Å", "O3": "1 Mn at 1.95 Å, 1 Np at 2.10 Å and 1 Sc at 2.15 Å"}, "shortest_distances_of_other_pairs_Å": {"Sc–Sc": 2.93, "Mn–Np": 3.16, "Mn–Sc": 3.61, "Sc–Np": 3.7}, "lowest_mixture_of_other_formulas": [{"formula": "Mn2Sc2O7", "space_group": "Fd-3m", "share_of_atoms": 0.458, "formation_energy_eV_per_atom": -2.83, "structure_is_from": "the Materials Project"}, {"formula": "Sc2NpO6", "space_group": "P4_2/mnm", "share_of_atoms": 0.375, "formation_energy_eV_per_atom": -3.494, "structure_is_from": "Alexandria"}, {"formula": "NpO3", "space_group": "I4/mcm", "share_of_atoms": 0.167, "formation_energy_eV_per_atom": -2.846, "structure_is_by_analogy": true}], "energy_above_that_mixture_meV_per_atom": 60}, "notes_on_the_results": {"notes": ["Through its 6 O, Mn shares edges with 2 Np, and corners with 8 Sc. Through its 6 O, Sc shares edges with 2 Sc, and corners with 4 Mn and 4 Np. Through its 6 O, Np shares edges with 2 Mn, and corners with 8 Sc.", "The formation energy is relative to Mn's fitted energy, hcp Sc (ferromagnetic in r²SCAN, unlike the real metal; the moments lower that metal by about 40 meV per Sc atom), Np's fitted energy and O₂'s fitted energy.", "Occupations of the d and f shells' natural orbitals, out of 1 for each spin, with U = 1.7 eV on Mn and 1 eV on Np: Mn, majority 0.99 × 3, 0.49, 0.47 and minority 0.32, 0.31, 0.14, 0.12, 0.11; Np, majority 1.00, 0.41, 0.36 × 2, 0.15, 0.13, 0.11 and minority 0.31, 0.27, 0.20, 0.14, 0.12, 0.09, 0.01. These 5f orbitals are found without spin–orbit coupling, which would mix them, so the real states are combinations of them.", "The electrons with a U may settle in several states, and this is the lowest that a search found in this cell."]}, "run_times": {"relaxation_and_ground_state": ["The learned potential PET-OMat, first guess at the structure, which DFT may not use (12 atoms): 9 s on 4 vCPUs (Intel Xeon).", "r²SCAN+U single point, 19 runs: from 7 s (12 atoms, 72 k-points, light settings) to 2.2 min (24 atoms, 32 k-points, spin-polarised, light settings) on 4 vCPUs, summing to 15 min.", "r²SCAN+U single point, 2 runs (spin-polarised): 24 s (12 atoms, 72 k-points) and 29 s (24 atoms, 128 k-points) on 16 vCPUs (Intel Xeon).", "r²SCAN+U search for the lowest filling of the orbitals, 2 runs (spin-polarised, light settings): 17 s (12 atoms, 3×3×3 k-mesh) and 18 s (24 atoms, 12 k-points) on 4 vCPUs (Intel Xeon).", "r²SCAN+U relaxation (12 atoms, 144 k-points, spin-polarised, 9 steps): 40 s on 16 vCPUs (AMD EPYC).", "r²SCAN+U single point with band energies, 3 runs (24 atoms, spin-polarised): from 20 s (24 k-points, bands at 14 k-points) to 59 s (128 k-points, bands at 102 k-points) on 16 vCPUs (Intel Xeon), summing to 1.9 min.", "r²SCAN+U+SOC single point with band energies (24 atoms, 24 k-points, bands at 14 k-points): 54 s on 16 vCPUs (AMD EPYC).", "Together these used 2.2 vCPU-hours."]}}